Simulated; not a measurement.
{"formula": "MgFePt2", "space_group": "P4/mmm", "property": "magnetocrystalline anisotropy and orbital moments", "method": {"name": "r²SCAN with spin–orbit coupling, in the projected form, by second variation, summed by tetrahedra", "program": "dft", "known_error": "On 20 ferromagnetic metals in our tests, given their measured structures and orders, it had the measured easy direction for 16 and the anisotropy constant within a factor of two for 10, but another order can reverse its sign. r²SCAN has no unique form for spins that can tilt. On 60 random magnets with small cells, in the DFT code but with smearing, older PAW data and coarser k-meshes, the spin–orbit part in its multicollinear form, which we trust less, differed from the projected form's by a median of 21%, and had the other sign for 6. In the projected form, second variation came within 10% of self-consistent runs for 56 of the 58 of those that had both."}, "notes": ["In the calculated order, spins are opposed in all of the Fe–Fe pairs at 2.87 Å and in none at 4.06 Å. The real crystal's pattern can be another.", "With so heavy an element, second variation can be a third off a self-consistent result.", "The anisotropy is for 0 K, and includes the dipolar energy. We haven't tested the orbital moments against measurements.", "The remaining notes are on the crystal's structure and ground state.", "r²SCAN puts the magnetic metals Cr, Fe and Co too low in energy beside many of their compounds, so one that has been made can seem unstable, most of all where that element is among its competing phases.", "r²SCAN can give a metal moments that are too large, or that the real one lacks, and can choose the wrong order."], "caution": "The crystal's structure or ground state is in some doubt; see the notes after the results.", "values": {"anisotropy_constant_MJ_per_m3": -3.09, "anisotropy_energy_meV_per_magnetic_atom": -1.1, "easy_plane_at_right_angles_to": "c", "direction_is_clear_of_the_k_point_error": true, "orbital_moments_μB": {"spins along c": {"Fe": 0.067}, "spins along a": {"Fe": 0.041}}}, "structure": {"cell": {"a": 2.874, "c": 7.176}, "sites": [["Mg", "1a", 0, 0, 0], ["Fe", "1b", 0, 0, 0.5], ["Pt", "2h", 0.5, 0.5, 0.267]], "relaxed_in": "r²SCAN", "starting_structure": "a calculated one from the Alexandria database"}, "ground_state": {"method": "r²SCAN", "program": "dft", "energy_above_hull_meV_per_atom": 31, "magnetic_order": "antiferromagnetic", "kind_of_order_is_decided_in_this_method": false}, "notes_on_the_results": {"notes": ["Spin–orbit coupling is added to the collinear state by second variation. In r²SCAN the spin moments within atomic spheres are Fe ±3.40 μB.", "The spins lie in the plane at right angles to c. Along c they cost 1.14 meV per magnetic atom more, so K = −3.09 MJ/m³, to within about 0.10 from the k-points and how they are summed.", "In meV per magnetic atom, the energy along a less that along c is made of −1.12 from spin–orbit coupling in second variation with smearing, −0.07 from removing the smearing and +0.05 from the dipolar fields between the atoms (without a sample's shape). Half the change in each element's spin–orbit energy is Mg +0.00, Fe +0.51, Pt −1.35. That splits what two elements cause together equally between them, and would add up to the first part if second order were exact.", "Orbital moments are means over a site's atoms, projected on orthogonalised (Löwdin) atomic orbitals, in second variation, and positive where parallel to the atom's spin.", "The dipolar part is summed over the spin density of the run without spin–orbit coupling. It leaves out each atom's field on itself, taking an atom to be all the points that lie nearest to it.", "In its projected form, r²SCAN sees the spin density only along the direction that is being tested, so a tilt of the spins away from that direction has no exchange field.", "The finest k-mesh has 13,122 points. The directions' energies are summed on it by tetrahedra, which have no smearing but converge more slowly with the k-mesh. The density, the spin and orbital moments and the elements' shares have a Gaussian smearing of 0.1 eV. The PAW data and the cutoff, of 627 eV, are the defaults of the DFT code.", "The remaining notes are on the crystal's structure and ground state.", "The magnetic order is undecided, since the lowest states are too close to rank with confidence.", "Against the structure on which the magnetic orders were first compared, the lowest one's relaxation shifts atoms by up to 0.04 Å."]}, "run_times": {"this_property": ["r²SCAN single point (8 atoms, 486 k-points, spin-polarised): 58 s on 4 vCPUs (Intel Xeon).", "NumPy and SciPy, dipolar sum over the spin density: 8 s on 4 vCPUs (Intel Xeon).", "r²SCAN single point with force-theorem magnetic anisotropy, continued from the converged state, 2 runs (8 atoms, 486 k-points, spin-polarised): 9.1 min (3,888-point k-mesh for the non-self-consistent bands) and 21 min (13,122-point k-mesh for the non-self-consistent bands) on 4 vCPUs (Intel Xeon).", "Together these used 2.1 vCPU-hours."]}}